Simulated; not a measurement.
{"formula": "Sr(PF6)F", "space_group": "P-1", "property": "spin–orbit splittings at the band edges", "method": {"name": "r²SCAN with spin–orbit coupling", "program": "dft", "known_error": "In our tests on 11 semiconductors with no atom heavier than tellurium, r²SCAN's split-off energies were typically 5% under the measured ones (in Carrier and Wei, arXiv:cond-mat/0403409), while its gaps are usually too narrow, and its spin splittings have had only one test against measurement (Sakano et al., arXiv:1205.3005)."}, "notes": ["The bands, and so the gap, were made self-consistent with spin–orbit coupling, with no atom moved.", "The crystal has an inversion, which with time reversal keeps every level twofold, so no band's spins are split.", "Coordinates of k are in the reciprocal axes of the conventional cell.", "The remaining notes are on the crystal's structure and ground state.", "The gap of a halide in r²SCAN is typically 25 to 35% too narrow, by our tests."], "caution": "The crystal's structure or ground state is in some doubt; see the notes after the results.", "structure": {"cell": {"a": 4.607, "b": 7.026, "c": 7.57, "alpha": 104.43, "beta": 85.76, "gamma": 98.12}, "sites": [["Sr", "2i", 0.2377, 0.3163, 0.3312], ["P", "2i", 0.3371, 0.1857, 0.8135], ["F", "2i", 0.1187, -0.0138, 0.8257], ["F", "2i", 0.2, 0.1795, 0.6202], ["F", "2i", 0.0979, 0.319, 0.9214], ["F", "2i", 0.2556, 0.6031, 0.5882], ["F", "2i", 0.441, 0.619, 0.2031], ["F", "2i", 0.5268, 0.8084, 0.9934], ["F", "2i", 0.4216, -0.0483, 0.2928]], "relaxed_in": "r²SCAN", "starting_structure": "a guess, made by putting other elements into another crystal's structure, and relaxing or resizing it with learned potentials"}, "values": {"r²SCAN_gap_without_the_coupling_eV": 7.8, "r²SCAN_gap_with_the_coupling_eV": 7.8, "valence_top_at": "zone-boundary point k = (0, 0, 0.5)", "conduction_bottom_at": "Γ", "valence_spin_splitting_meV": 0, "valence_spin_splitting_coefficient_α_eV_Å": 0, "conduction_spin_splitting_meV": 0, "conduction_spin_splitting_coefficient_α_eV_Å": 0}, "ground_state": {"method": "r²SCAN", "program": "dft", "energy_above_hull_meV_per_atom": 0, "magnetic_order": "none"}, "notes_on_the_results": {"notes": ["Without the coupling, neither edge is a threefold level that lies clear of the other bands, so no split-off energy is given.", "The remaining notes are on the crystal's structure and ground state.", "The crystal's relaxation moved far from the starting structure."]}, "run_times": {"this_property": ["r²SCAN+SOC single point with band energies (18 atoms, 45 k-points, with a search for the band edges over many further k-points): 12 s on 16 vCPUs (AMD EPYC)."]}}